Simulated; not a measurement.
{"formula": "KIn(TeO3)2", "space_group": "Pnma", "property": "lattice thermal conductivity", "of": {"temperature_K": 300}, "method": {"name": "the phonons' Boltzmann equation with three-phonon, four-phonon and isotope scattering, and wave-like tunnelling between branches, on forces from r²SCAN", "program": "The DFT code, phono3py 4.13 and FourPhonon 1.3, with our own scripts for the force constants", "known_error": "In our test of r²SCAN near 300 K on 7 crystals with such strongly damped phonons, it was typically a factor of 1.4 from the measured value, and mostly too low."}, "notes": ["The conductivity is a mean over directions, for the perfect lattice as it is at 0 K, whether or not that survives to this temperature.", "The force constants were fitted to the forces in 36 randomly displaced supercells, with Born charges found by perturbation theory with r²SCAN.", "The strongest bonds set the cubic forces' share, which says little of a loosely held atom.", "The carriers' medians are weighted by the heat that each mode carries, and that of the free path needn't be the product of the other two. These medians follow whichever modes still carry the heat, so more scattering can raise them.", "The carriers' speed along a direction is only its part that way, and the figures that name no direction are of the mean.", "Branches are counted from the lowest at each wavevector.", "The phonons' mesh has 105 wavevectors, and a listed mode's share of the heat is that of all its equivalent wavevectors together. The modes nearest Γ also stand for the longer waves that the mesh misses, so their shares, and those of the lowest frequencies, depend on the mesh. The four-phonon rates are sampled at random, so the lifetime and share of a mode that is scattered mostly that way can be far off.", "Tunnelling between branches is in the conductivity, and is left out of the shares of the heat and of the medians.", "An element's sites are numbered in the order in which the structure lists them.", "Wavevectors q are in the reciprocal axes of the conventional cell.", "The values leave out spin–orbit coupling.", "The remaining notes are on the crystal's structure and ground state.", "The gap in r²SCAN is typically 20 to 30% too narrow, by our tests."], "caution": "Some of these results are doubtful; see the notes after them.", "structure": {"cell": {"a": 13.387, "b": 5.852, "c": 8.313}, "sites": [["K", "4c", 0.129, 0.25, 0.0024], ["In", "4c", 0.4064, 0.25, 0.7891], ["Te", "4c", 0.1978, 0.25, 0.5122], ["Te", "4c", 0.4255, 0.25, 0.2137], ["O", "4c", 0.3363, 0.25, 0.5531], ["O", "4c", 0.4878, 0.25, 0.012], ["O", "8d", 0.0051, 0.5078, 0.8064], ["O", "8d", 0.2023, 0.005, 0.3676]], "relaxed_in": "r²SCAN", "starting_structure": "a measured one from the Crystallography Open Database"}, "values": {"conductivity_W_per_m_K": 1.5, "conductivity_by_axis_W_per_m_K": {"a": 1.2, "b": 2.2, "c": 0.97}, "isotopically_pure_conductivity_W_per_m_K": 1.5, "conductivity_in_100_nm_grains_W_per_m_K": 1.3, "conductivity_by_axis_within_one_100_nm_grain_W_per_m_K": {"a": 1.0, "b": 2.0, "c": 0.81}, "frequency_below_which_heat_is_carried_in_100_nm_grains_cm-1": {"50%": 42, "90%": 177}, "percent_of_heat_by_the_lowest_three_branches_in_100_nm_grains": 52, "lattice_thermal_diffusivity_mm2_per_s": 0.73, "isochoric_heat_capacity_MJ_per_m3_K": 2.04, "heat_carriers": {"median_free_path_nm": 17, "median_speed_km_per_s": 2.1, "median_lifetime_ps": 8.3, "percent_of_heat_capacity_that_carries_half_the_heat": 0.67}, "heat_carriers_along_the_best_direction": {"median_speed_km_per_s": 1.7, "median_lifetime_ps": 5.6, "percent_of_heat_capacity_that_carries_half_the_heat": 0.71}, "heat_carriers_along_the_worst_direction": {"median_speed_km_per_s": 1.4, "median_lifetime_ps": 11, "percent_of_heat_capacity_that_carries_half_the_heat": 0.24}, "frequency_below_which_heat_is_carried_cm-1": {"50%": 41, "90%": 151}, "percent_of_heat_by_frequency_cm-1": {"0 to 25": 22, "25 to 50": 46, "50 to 75": 9, "75 to 100": 7, "100 to 125": 3, "125 to 150": 3, "150 to 175": 2, "175 to 200": 2, "200 to 225": 1, "225 to 250": 1, "over 250": 5}, "percent_of_heat_by_branch": {"1": 22, "2": 22, "3": 16, "4": 9, "5": 3, "6": 2, "7 to 120": 27}, "modes_that_carry_the_most_heat": [{"branch": 3, "at": "q = (1/3, 0, 0)", "equivalent_wavevectors": 2, "frequency_cm-1": 26, "speed_km_per_s": 2.8, "lifetime_ps": 26, "percent_of_heat": 4.6}, {"branch": 3, "at": "q = (0, 1/7, 0)", "equivalent_wavevectors": 2, "frequency_cm-1": 41, "speed_km_per_s": 4.5, "lifetime_ps": 11, "percent_of_heat": 4.5}, {"branch": 4, "at": "q = (0, 1/7, 1/5)", "equivalent_wavevectors": 4, "frequency_cm-1": 48, "speed_km_per_s": 3.8, "lifetime_ps": 8.3, "percent_of_heat": 4.1}, {"branch": 2, "at": "q = (0, 0, 1/5)", "equivalent_wavevectors": 2, "frequency_cm-1": 20, "speed_km_per_s": 2.4, "lifetime_ps": 32, "percent_of_heat": 3.6}, {"branch": 1, "at": "q = (1/3, 1/7, 1/5)", "equivalent_wavevectors": 8, "frequency_cm-1": 27, "speed_km_per_s": 2.1, "lifetime_ps": 12, "percent_of_heat": 3.4}, {"branch": 1, "at": "q = (0, 1/7, 0)", "equivalent_wavevectors": 2, "frequency_cm-1": 21, "speed_km_per_s": 2.5, "lifetime_ps": 24, "percent_of_heat": 3.1}, {"branch": 2, "at": "q = (1/3, 0, 0)", "equivalent_wavevectors": 2, "frequency_cm-1": 22, "speed_km_per_s": 2.5, "lifetime_ps": 22, "percent_of_heat": 3.0}, {"branch": 2, "at": "q = (1/3, 1/7, 1/5)", "equivalent_wavevectors": 8, "frequency_cm-1": 34, "speed_km_per_s": 2.1, "lifetime_ps": 11, "percent_of_heat": 2.9}], "heat_capacity_weighted_anharmonic_linewidth_percent_of_frequency": 4.8, "that_linewidth_without_four_phonon_scattering_percent": 3.2, "cubic_forces_at_classical_thermal_displacements_percent_of_harmonic": 17, "four_phonon_percent_of_heat_carrying_phonons_scattering": 21, "tunnelling_percent_of_conductivity": 25}, "ground_state": {"method": "r²SCAN", "program": "dft", "energy_above_hull_meV_per_atom": 0, "magnetic_order": "none"}, "notes_on_the_results": {"notes": ["The conductivity would be 29% higher without four-phonon scattering, and 1% lower in the relaxation-time approximation.", "Our own correction for the longest sound waves, which phono3py's mesh samples poorly, gives 14% of the conductivity.", "The grains' walls are taken to scatter every phonon. The conductivity in grains includes 0.37 W/(m K) of tunnelling, which was calculated again with the walls' scattering added to the modes' widths. The values by axis within one grain include tunnelling.", "Tunnelling isn't calculated again for the mean values without four-phonon scattering and with one isotope of each element, but is held at 0.37 W/(m K).", "By the fitted force constants, the lowest optical mode at Γ is 46 cm⁻¹, with 64% of its kinetic energy on Te (33% on Te1 and 31% on Te2), 18% on O and 12% on In; and the lowest mode of the waves that double the cell, at q = (1/2, 0, 0), is 28 cm⁻¹, moving the atoms mostly along c, with 53% of its kinetic energy on Te (28% on Te2 and 25% on Te1), 21% on In and 19% on O. Under 40 cm⁻¹ the fit can be off by tens of cm⁻¹, and can hide a weak instability. A mode can be low because its atoms are heavy, so these shares needn't show which atom is held most loosely.", "At 300 K its phonons are strongly damped. Heat then also shifts their frequencies, which is left out, and can change the value by a third or more.", "A separate calculation of its harmonic spectrum, by frozen waves, found no imaginary mode at its own wavevectors."]}, "run_times": {"this_property": ["Drawing of randomly displaced supercells: 3 s on 4 vCPUs (AMD EPYC).", "r²SCAN single point, 40 runs: from 12 s (160 atoms, 1 k-point) to 65 s (200 atoms, 2 k-points) on 16 vCPUs (AMD EPYC), summing to 17 min.", "r²SCAN DFPT permittivity and Born charges with their ground state (40 atoms, 18 k-points, further k-points of its own for the field's response): 50 s on 16 vCPUs (AMD EPYC).", "phono3py and FourPhonon, phonon Boltzmann transport with three-phonon scattering and randomly sampled four-phonon processes, after a fit of force constants to given forces (40 atoms, 105 three-phonon q-points): 15 min on 16 vCPUs (AMD EPYC).", "Together these used 8.9 vCPU-hours."]}}